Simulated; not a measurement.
{"formula": "Cu2CoSnS4", "space_group": "I-42m", "property": "effective masses", "method": {"name": "r²SCAN without spin–orbit coupling or phonons, as the bare bands' conductivity masses, averaged over each edge's carriers at 300 K", "program": "The DFT code and BoltzTraP2 26.3.1", "known_error": "We have no test on magnets, whose masses depend strongly on the functional."}, "notes": ["A carrier's mass is the harmonic mean over directions.", "The distance to the next band is the least at one k-point, among the states within 0.1 eV of the edge.", "The masses are averaged over magnetic domains.", "The moments are held in their order, which a real crystal may have lost at 300 K. Another order, even of nearly the same energy, can halve or double a heavy mass.", "The remaining notes are on the crystal's structure and ground state.", "r²SCAN can choose the wrong magnetic order, or give one to a crystal that really has none."], "caution": "Some of these results are doubtful; see the notes after them.", "structure": {"cell": {"a": 5.381, "c": 10.713}, "sites": [["Cu", "4d", 0, 0.5, 0.25], ["Co", "2a", 0, 0, 0], ["Sn", "2b", 0, 0, 0.5], ["S", "8i", 0.237, 0.237, 0.1315]], "relaxed_in": "r²SCAN", "starting_structure": "a measured one from the Crystallography Open Database"}, "values": {"electron_mass_mₑ": 1.8, "electron_masses_by_direction_mₑ": {"in the ab plane": 1.2, "along c": 9.4}, "electron_density_of_states_mass_mₑ": 4.5, "effective_density_of_conduction_states_at_300_K_per_cm3": 2.4e+20, "distance_to_the_next_conduction_band_of_its_spin_eV": 0.16, "hole_mass_mₑ": 1.1, "hole_masses_by_direction_mₑ": {"in the ab plane": 1.1, "along c": 1.0}, "hole_density_of_states_mass_mₑ": 1.3, "effective_density_of_valence_states_at_300_K_per_cm3": 3.8e+19, "distance_to_the_next_valence_band_of_its_spin_eV": 0.16}, "measured": ["Measured: hole mass 0.47 m_e (polycrystal, 1.7e+18 carriers per cm³, 298 K, density-of-states mass from Seebeck and Hall data)."], "ground_state": {"method": "r²SCAN", "program": "dft", "energy_above_hull_meV_per_atom": 0, "magnetic_order": "antiferromagnetic"}, "notes_on_the_results": {"notes": ["The gap of these bands, 0.70 eV, is well under HSE06's, 1.53, but HSE06 can overstate the gaps of such compounds, so either may be the nearer.", "The magnetic cell is twice as large as the crystal's primitive cell. That folds the bands, so the next band can be the same one, brought from another wavevector.", "The remaining notes are on the crystal's structure and ground state.", "Without a U, the gap in r²SCAN of a compound with moments on an open d shell can be several times too narrow."]}, "run_times": {"this_property": ["r²SCAN single point with band energies, 6 runs (16 atoms, 128 k-points, spin-polarised): from 82 s (bands at 1 k-point) to 2.2 min (bands at 320 k-points) on 16 vCPUs, summing to 11 min.", "BoltzTraP2, band interpolation and Boltzmann transport (16 atoms, 12 bands, 566 irreducible k-points): 9 s on 4 vCPUs (AMD EPYC).", "Together these used 2.8 vCPU-hours."]}}